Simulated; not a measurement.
{"formula": "BaTi4Te8", "space_group": "R-3m", "property": "plasma frequency and Fermi velocity", "method": {"name": "r²SCAN+rVV10", "program": "The DFT code and BoltzTraP2 26.3.1", "known_error": "In our tests on 28 metals, its plasma frequencies missed the measured ones by 13% in the median and were mostly too high, most of all in the magnets Fe and FeSn, at 1.7 and 2.6 times the measured."}, "notes": ["BoltzTraP2 interpolated the bands from 1144 irreducible k-points. The sums over the Fermi surface are at 300 K, without spin–orbit coupling. The plasma frequency is Drude's, unscreened. All electrons are taken to have one mean free path λ, which isn't calculated. Correlations that make electrons heavier are left out.", "These are the figures of the magnetic order that is given, and can change much with that order.", "The remaining notes are on the crystal's structure and ground state.", "r²SCAN+rVV10 can give a metal moments that are too large, or that the real one lacks, and can choose the wrong order."], "caution": "The crystal's structure or ground state is in some doubt; see the notes after the results.", "values": {"plasma_frequency_eV": 1.57, "rms_fermi_velocity_1e5_m_per_s": 2.28, "resistivity_times_mean_free_path_1e-16_ohm_m2": 54.9, "lowest_plasma_frequency_eV": 0.28, "highest_plasma_frequency_eV": 1.92, "resistivity_times_mean_free_path_along_best_axis_1e-16_ohm_m2": 37.4, "resistivity_times_mean_free_path_along_worst_axis_1e-16_ohm_m2": 907, "spin_polarisation_of_current_percent": 32}, "structure": {"cell": {"a": 7.744, "c": 25.075}, "sites": [["Ba", "3a", 0, 0, 0], ["Ti", "3b", 0, 0, 0.5], ["Ti", "9d", 0.5, 0, 0.5], ["Te", "6c", 0, 0, 0.2334], ["Te", "18h", 0.1636, 0.8364, 0.5663]], "relaxed_in": "r²SCAN+rVV10", "starting_structure": "a calculated one from the Alexandria database"}, "ground_state": {"method": "r²SCAN+rVV10", "program": "dft", "energy_above_hull_meV_per_atom": 59, "magnetic_order": "ferromagnetic", "kind_of_order_is_decided_in_this_method": false}, "notes_on_the_results": {"notes": ["The plasma frequency is 1.92 eV in the ab plane and 0.28 along c, with a root mean square of 1.57.", "The resistivity times λ is 37.4 × 10⁻¹⁶ Ω m² in the ab plane and 907 along c, with a harmonic mean of 54.9.", "The mean plasma frequency is 1.28 eV for the majority spin and 0.92 eV for the minority spin, which add in squares. In these sums the two spins have 0.57 and 0.04 states per eV and atom, with root-mean-square velocities of 1.91 and 5.49 × 10⁵ m/s. With one relaxation time, the current's spin polarisation is 32%, in favour of the majority spin.", "The remaining notes are on the crystal's structure and ground state.", "The magnetic order is undecided, since the lowest states are too close to rank with confidence."]}, "run_times": {"this_property": ["r²SCAN+rVV10 single point with band energies, 10 runs (13 atoms, 242 k-points, spin-polarised): from 19 s (bands at 28 k-points) to 1.9 min (bands at 320 k-points) on 16 vCPUs (AMD EPYC), summing to 12 min.", "BoltzTraP2, band interpolation and Boltzmann transport, 5 runs (13 atoms, 13 bands): from 3 s (165 irreducible k-points) to 9 s (1,144 irreducible k-points) on 4 vCPUs (AMD EPYC), summing to 25 s.", "Together these used 3.3 vCPU-hours."]}}